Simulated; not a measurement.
{"formula": "Ag3FeF8", "space_group": "P1", "property": "surface energy and band edges", "of": {"face": "(1 0 0)", "terminations": ["Ag, with 4 F at 1.43 Å beneath it as cut", "F, with 3 F at 0.36 Å beneath it as cut"]}, "method": {"name": "r²SCAN on a slab, with HSE06 for the band edges that are marked so", "program": "dft", "known_error": "Magnets with a gap are untested, and on ten faces of other crystals ionisation energies were on average 0.8 eV too low in r²SCAN and 0.4 eV off in HSE06, and up to 1.7 and 1.1 too low."}, "notes": ["The slab was started in the crystal's magnetic order, and no other was tried at the face.", "The band edges given are the crystal's own.", "The surface stress is rough: in our test on one face of a metal, it went from 0.8 to 1.9 N/m with the mesh and the thickness.", "The moments are sizes, for each element's outermost atoms, however deep those lie. Each is within a sphere whose radius is about 0.4 of its atom's shortest bond, so a change in that bond at the face changes the value by that alone.", "The cut breaks 7.5 Ag–F (2.17 to 2.55 Å) bonds per nm², for the two new faces together.", "The slab's two sides differ, so its energy and stress are their means, and any pair of numbers is in the order of the terminations.", "The slab's atoms weren't shaken in DFT, so any distortion that orders the orbitals at the face may have been missed. In our tests with a U on six faces whose ions have a choice of orbitals, shaking lowered two surface energies, by 12 and 23%.", "The slab is bare and stoichiometric. A learned potential (PET-OMat) chose its cut and starting positions, from which r²SCAN relaxed it, with its middle held. A reconstruction may have been missed.", "The remaining notes are on the crystal's structure and ground state.", "r²SCAN can choose the wrong magnetic order, or give one to a crystal that really has none."], "caution": "Some of these results are doubtful; see the notes after them.", "values": {"mean_surface_energy_J_per_m2": 0.18, "ionisation_energy_eV": [7.18, 8.14], "electron_affinity_eV": [7.05, 8.01], "ionisation_energy_hse06_eV": [7.99, 9.68], "electron_affinity_hse06_eV": [7.08, 8.76], "work_function_eV": [7.14, 8.11], "mean_tensile_surface_stress_averaged_over_directions_N_per_m": -0.4, "outer_atoms_move_out_from_slab_middle_A": [{"Ag": -1.5}, {"F": -0.19}], "moment_within_spheres_of_topmost_atoms_μB": [{"Ag": 0.01, "Fe": 3.95}, {"Ag": 0.52, "Fe": 3.66}], "their_moment_within_spheres_in_the_crystal_μB": [{"Ag": 0.43, "Fe": 3.93}, {"Ag": {"least": 0.05, "greatest": 0.54}, "Fe": 3.93}]}, "structure": {"cell": {"a": 5.508, "b": 6.034, "c": 6.609, "alpha": 88.93, "beta": 88.43, "gamma": 63.89}, "sites": [["Ag", "1a", 0, 0, 0], ["Ag", "1a", 0.0024, 0.5044, 0.7447], ["Ag", "1a", 0.4949, 0.5018, 0.2491], ["Fe", "1a", 0.9905, 0.0214, 0.4943], ["F", "1a", 0.1888, 0.6559, 0.4877], ["F", "1a", 0.2032, 0.6115, 0.0091], ["F", "1a", 0.2167, 0.0052, 0.2579], ["F", "1a", 0.2172, 0.0712, 0.6793], ["F", "1a", 0.7239, 0.0381, 0.3154], ["F", "1a", 0.7914, 0.3911, 0.0032], ["F", "1a", 0.7939, 0.3891, 0.4861], ["F", "1a", 0.806, 0.9674, 0.7352]], "relaxed_in": "r²SCAN", "starting_structure": "a calculated one from the Alexandria database", "slab": {"atoms": 120, "thickness_A": 24.7, "surface_cell": {"a": 6.61, "b": 12.07, "gamma": 88.9}}}, "ground_state": {"method": "r²SCAN", "program": "dft", "energy_above_hull_meV_per_atom": 71, "magnetic_order": "antiferromagnetic", "kind_of_order_is_decided_in_this_method": false}, "notes_on_the_results": {"notes": ["Relaxing moves Ag atoms by up to 1.8 Å, so the values are of a face that has rearranged, and may no longer end as it was cut.", "The slab has no gap. That may be because its faces have states of their own or charge passes between them, but also because its d or f electrons have filled other orbitals than in the crystal, so all its values are doubtful.", "HSE06 was run on a mesh that is coarse for a slab with no gap, so its band edges are less sure.", "HSE06 changes the step in potential across the face by 1.0 eV, far more than usual, so its band edges are less sure.", "In r²SCAN+U (U = 2.5 eV on Fe) the crystal has a gap of 0.12 eV. Here it's relaxed and cut without the U, which our slabs keep only for closed shells, or for magnets with a clear gap. The slab's d or f electrons may still have settled in other orbitals than the crystal's, which isn't checked directly.", "Another cut of this face gives 0.15 J/m², as the mean of its two sides.", "The remaining notes are on the crystal's structure and ground state.", "The crystal's relaxation began in space group C222 with 12 atoms in the primitive cell, and didn't keep that symmetry.", "The magnetic order is undecided, since the lowest states are too close to rank with confidence.", "Without a U, the gap in r²SCAN of a compound with moments on an open d shell can be several times too narrow."]}, "run_times": {"this_property": ["The learned potential PET-OMat, first guess at the structure, which DFT may not use (24 atoms): 10 s on 4 vCPUs (Intel Xeon).", "The learned potential PET-OMat, screening and relaxations of candidate slabs, 4 runs: from 1.8 min (at most 96 atoms, 1 face) to 7.2 min (at most 96 atoms, 14 faces) on 16 vCPUs (AMD EPYC), summing to 15 min.", "r²SCAN single point, 31 runs (spin-polarised): from 39 s (24 atoms, 105 k-points) to 10 min (72 atoms, 81 k-points, cell with vacuum) on 16 vCPUs, summing to 2.3 h.", "r²SCAN single point, 4 runs (120 atoms, 45 k-points, spin-polarised, cell with vacuum): 11 to 18 min each on 32 vCPUs, summing to 54 min.", "r²SCAN relaxation in a fixed cell, 15 runs (spin-polarised, cell with vacuum): from 81 s (48 atoms, 8 k-points, 6 steps) to 10 min (72 atoms, 24 k-points, 8 steps) on 16 vCPUs, summing to 75 min.", "r²SCAN relaxation in a fixed cell, 2 runs (120 atoms, 18 k-points, spin-polarised, cell with vacuum): 11 min (7 steps) and 15 min (5 steps) on 32 vCPUs (Intel Xeon).", "HSE06 single point with band energies, 2 runs (24 atoms, 24 k-points, bands at 5 k-points, spin-polarised): 95 s to 1.8 min each on 16 vCPUs (AMD EPYC).", "PBEsol+U single point, 2 runs (24 atoms, 8 k-points, spin-polarised): 11 to 16 s each on 4 vCPUs.", "PBEsol+U search for the lowest filling of the orbitals (24 atoms, 8 k-points, spin-polarised, light settings): 64 s on 4 vCPUs (AMD EPYC).", "r²SCAN single point with band energies, 3 runs (spin-polarised): from 14 s (24 atoms, 24 k-points, bands at 1 k-point) to 25 min (144 atoms, 15 k-points, bands at 17 k-points, cell with vacuum) on 16 vCPUs, summing to 25 min.", "r²SCAN single point with band energies, 2 runs (120 atoms, 45 k-points, bands at 17 k-points, spin-polarised, cell with vacuum): 9.8 to 15 min each on 32 vCPUs.", "HSE06 single point, 5 runs (spin-polarised, cell with vacuum): from 8.6 min (48 atoms, 8 k-points) to 20 min (72 atoms, 8 k-points) on 16 vCPUs (AMD EPYC), summing to 73 min.", "Together these used 144 vCPU-hours.", "These runs were for 6 cuts of its faces together."]}}